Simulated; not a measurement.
{"formula": "Fe2Sb3As", "space_group": "Pm", "property": "magnetic ordering temperature, exchange couplings and magnons", "method": {"name": "r²SCAN linear response, with a classical Monte Carlo", "program": "The DFT code and UppASD 6.0.2"}, "notes": ["The spins are turned slightly, with all the electrons free to relax, and the energy is mapped on E = −Σ J e·e over pairs of unit vectors, so a positive J favours parallel spins.", "The model leaves out anisotropy, which can hold a collinear order against a small gain.", "The Curie–Weiss temperature is much rougher than an ordering temperature, and can have the wrong sign where couplings compete.", "A coupling's neighbours are the number of such pairs that an atom of its first site has, on average.", "An element's sites are numbered as they come in the structure.", "The values leave out spin–orbit coupling.", "The remaining notes are on the crystal's structure and ground state.", "r²SCAN puts the magnetic metals Cr, Fe and Co too low in energy beside many of their compounds, so one that has been made can seem unstable, most of all where that element is among its competing phases.", "r²SCAN can give a metal moments that are too large, or that the real one lacks, and can choose the wrong order."], "caution": "Some of these results are doubtful; see the notes after them.", "structure": {"cell": {"a": 5.554, "b": 3.364, "c": 6.381, "beta": 91.53}, "sites": [["Fe", "1a", 0, 0, 0], ["Fe", "1b", 0.4663, 0.5, 0.4783], ["Sb", "1a", 0.1716, 0, 0.6259], ["Sb", "1a", 0.7685, 0, 0.346], ["Sb", "1b", 0.662, 0.5, 0.8525], ["As", "1b", 0.2855, 0.5, 0.1342]], "relaxed_in": "r²SCAN", "starting_structure": "a calculated one from the Open Quantum Materials Database"}, "values": {"curie_temperature_K": null, "mean_field_temperature_K": null, "curie_weiss_temperature_K": 39, "model_keeps_the_order": false, "magnon_bandwidth_meV": null, "mean_spins_with_what_they_induce_μB": {"Fe1": 1.9, "Fe2": 0.99}, "chief_couplings": [{"pair": "Fe1–Fe1", "distance_Å": 3.36, "neighbours": 2, "spins": "parallel", "J_meV": 17.2}, {"pair": "Fe1–Fe1", "distance_Å": 6.73, "neighbours": 2, "spins": "parallel", "J_meV": -6.9}, {"pair": "Fe1–Fe1", "distance_Å": 10.09, "neighbours": 2, "spins": "parallel", "J_meV": -5.5}, {"pair": "Fe2–Fe2", "distance_Å": 3.36, "neighbours": 2, "spins": "parallel", "J_meV": 21.1}, {"pair": "Fe2–Fe2", "distance_Å": 5.55, "neighbours": 2, "spins": "parallel", "J_meV": 3.8}, {"pair": "Fe1–Fe2", "distance_Å": 4.59, "neighbours": 2, "spins": "opposed", "J_meV": -3.3}, {"pair": "Fe1–Fe2", "distance_Å": 4.63, "neighbours": 2, "spins": "opposed", "J_meV": -4.8}]}, "ground_state": {"method": "r²SCAN", "program": "dft", "energy_above_hull_meV_per_atom": 90, "magnetic_order": "ferrimagnetic"}, "notes_on_the_results": {"notes": ["In this calculation it is a metal.", "All of one atom's couplings add up to: Fe1 +49.3, Fe2 +48.7 meV. In such a sum each counts as positive where it favours this order. The model fades them out between 12 and 24 Å, and each sum is of the faded ones, though the chief couplings are given whole. Couplings that aren't listed change these sums markedly. In the model, parallel spins lie 21 meV per spin above this order, with the structure held.", "Cooled in UppASD, the model ends in a spiral or canted state, 0.87 meV per spin below this order. That gain is 3.4% of the cooled state's energy. In that state the Fe2–Fe2 pairs at 5.55 Å that are parallel in this order have a mean cosine of −1.00, and the Fe1–Fe1 pairs at 10.09 Å that are parallel in this order have a mean cosine of −0.43.", "In a classical Monte Carlo (UppASD) the cooled state orders at 99 K, against 200 K in mean field. Since that state isn't the collinear order that was calculated, neither of its temperatures is given as a value. Couplings from small turns may not hold so far from the calculated order, so they suggest only that turning some spins would lower it. Pairs with the small moments of Fe2 carry 62% of the couplings. Such moments change their size as they turn, which the model leaves out, so the temperatures are rough. In a ferrimagnet the Curie–Weiss temperature describes only the susceptibility far above the transition, and says little about the transition itself.", "The response is on a k-mesh of 768 points, with a smearing of 0.1 eV.", "A metal's distant couplings converge slowly. In our test on 142 metals of up to 16 atoms, by the force theorem, a k-mesh 1.5 times as fine, with the couplings faded out by 36 Å, changed the mean-field temperature by a median 1%. It changed those stiffnesses and magnon speeds that we would give as values by a median 3%, and one in ten by over 14%, and it reversed the order's stability against small turns in 9 of the metals."]}, "run_times": {"this_property": ["r²SCAN single point (6 atoms, 120 k-points, spin-polarised, light settings): 10 s on 4 vCPUs (AMD EPYC).", "r²SCAN single point with exchange couplings (6 atoms, 768 k-points, spin-polarised): 10 min on 16 vCPUs (Intel Xeon).", "UppASD, classical Heisenberg Monte Carlo temperature scan with the model's ground state (2 spins and 974 couplings per cell, supercells of some thousands of spins): 9.2 min on 2 vCPUs (AMD EPYC).", "Together these used 3.0 vCPU-hours."]}}